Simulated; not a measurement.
{"formula": "P4S3", "space_group": "Pnma", "property": "spin–orbit splittings at the band edges", "method": {"name": "r²SCAN with spin–orbit coupling", "program": "dft", "known_error": "In our tests on 11 semiconductors with no atom heavier than tellurium, r²SCAN's split-off energies were typically 5% under the measured ones (in Carrier and Wei, arXiv:cond-mat/0403409), while its gaps are usually too narrow, and its spin splittings have had only one test against measurement (Sakano et al., arXiv:1205.3005)."}, "notes": ["The bands, and so the gap, were made self-consistent with spin–orbit coupling, with no atom moved.", "The crystal has an inversion, which with time reversal keeps every level twofold, so no band's spins are split.", "Coordinates of k are in the reciprocal axes of the conventional cell.", "The remaining notes are on the crystal's structure and ground state.", "In a crystal of molecules, the gap in r²SCAN+rVV10 was typically 35 to 45% narrower than by G₀W₀ in our tests."], "structure": {"cell": {"a": 10.842, "b": 9.792, "c": 6.415}, "sites": [["P", "4c", 0.0825, 0.25, 0.1072], ["P", "4c", 0.3314, 0.25, 0.6827], ["P", "8d", 0.0681, 0.635, 0.7313], ["S", "4c", 0.5254, 0.25, 0.7058], ["S", "8d", 0.1912, 0.5854, 0.9731]], "relaxed_in": "r²SCAN+rVV10", "starting_structure": "a calculated one from the Materials Project"}, "values": {"r²SCAN_gap_without_the_coupling_eV": 2.57, "r²SCAN_gap_with_the_coupling_eV": 2.57, "valence_top_at": "zone-boundary point k = (0, 0, 0.5)", "conduction_bottom_at": "zone-boundary point k = (0.5, 0, 0.5)", "valence_spin_splitting_meV": 0, "valence_spin_splitting_coefficient_α_eV_Å": 0, "conduction_spin_splitting_meV": 0, "conduction_spin_splitting_coefficient_α_eV_Å": 0}, "ground_state": {"method": "r²SCAN+rVV10", "program": "dft", "energy_above_hull_meV_per_atom": 4, "magnetic_order": "none"}, "notes_on_the_results": {"notes": ["Without the coupling, neither edge is a threefold level that lies clear of the other bands, so no split-off energy is given."]}, "run_times": {"this_property": ["r²SCAN single point, 2 runs (28 atoms): 9 s (16 k-points) and 23 s (60 k-points) on 4 vCPUs (Intel Xeon 6975P-C).", "r²SCAN single point with band energies, 2 runs (28 atoms, 16 k-points): 23 s (bands at 56 k-points) and 33 s (bands at 7 k-points) on 4 vCPUs.", "r²SCAN single point with band energies (28 atoms, 16 k-points, bands at 43 k-points): 3 s on one H100 GPU.", "r²SCAN+SOC single point with band energies (28 atoms, 16 k-points, with a search for the band edges over many further k-points): 31 s on 16 vCPUs (AMD EPYC).", "Together these used 14 vCPU-minutes and 3 s of an H100."]}}